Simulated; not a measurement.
{"material": "Fd-3m ZrMo₂(111) on Fd-3m ScNi₂(111)", "family": "joints between two conductors", "design": {"substrate": "ScNi2", "film": "ZrMo2", "fit": 1}, "method": "One abrupt interface between two stoichiometric slabs in vacuum, at 0 K, with the film strained to the substrate. Indices are on the axes of each space group's standard setting. Each crystal was relaxed beforehand in r²SCAN+rVV10 in VASP. The learned potential PET-MAD ranked its faces and endings, and with D3 chose the arrangement, and but for magnetic metals and some other magnets set the film's thinning and inner displacements and each slab's far face, which DFT holds as they are. r²SCAN+rVV10 in our DFT code (PAW, 480 eV, dipole correction) relaxed up to 6 Å on each side of the interface, and the same atoms of each slab alone, for up to three pairs of endings. The values are those of the pair with the highest work of separation less the cost of its two cuts, which is the potential's less what the bare slabs gain in DFT.", "check_against_measurements": {"summary": "The works were compared with published values for 30 pairs. The 6 pairs of solid elements, whose values rest on estimated surface energies, were 0.27 J/m² off (root mean square), but the 24 of a metal on a carbide, nitride or boride, mostly measured as liquid drops and then raised by 28% (the median by which the solid metals' calculated surface energies exceed their liquids' measured surface tensions), were 1.3 J/m² too high on average, and their differences hardly beat predicting none (1.15 against 1.26 J/m²). The work functions of 41 faces, nearly all of elements, were 0.31 eV off, and 0.11 eV too low on average. Works between other compounds, and the distance, are unchecked. About a fifth of the library was added after this comparison: most of its magnets, ordered alloys and semimetals, every crystal of over 24 atoms, and those with Pr, Nd or a noble gas.", "properties": {"work of separation": {"bar": "missed, with an error in a change of 1.18 J/m², against a bar of 0.45 and 1.44 for predicting no change", "least_change_taken_as_resolved": "1.45 J/m²"}, "contact potential": {"bar": "missed, with an error in a change of 0.41 eV, against a bar of 0.30 and 0.82 for predicting no change", "least_change_taken_as_resolved": "0.45 eV"}}}, "warnings": ["Nothing tests how far the two crystals would react in time, or whether this interface could be grown. Other faces, endings or oxygen contents can give very different values."], "caution": "Some of these results are doubtful; see the notes after them.", "substrate": {"formula": "ScNi2", "space_group": "Fd-3m", "lattice_lengths_A": [6.838, 6.838, 6.838], "face": "(111)", "cells_in_the_ending": 1, "outer_planes_before_relaxing": "Ni₃, Sc at 1.5 Å, Ni at 2.0 Å, Sc at 2.5 Å", "on_the_relaxed_bare_face": "each element's outermost atom lies at a depth of 0.0 Å for Ni and 1.1 Å for Sc", "bare_work_function_eV": 4.78}, "film": {"formula": "ZrMo2", "space_group": "Fd-3m", "lattice_lengths_A": [7.587, 7.587, 7.587], "face": "(111)", "cells_in_the_ending": 1, "outer_planes_before_relaxing": "Mo₃, Zr at 1.6 Å, Mo at 2.2 Å, Zr at 2.7 Å", "on_the_relaxed_bare_face": "each element's outermost atom lies at a depth of 0.0 Å for Mo and 1.4 Å for Zr", "note": "The lattice lengths are the unstrained crystal's, and the bare levels the strained film's.", "bare_work_function_eV": 4.64}, "fit": "3 cells of ZrMo₂(111) on 4 of ScNi₂(111), with [11-2] along [10-1], in 81.0 Å² and 126 atoms; the film is strained by +4.1% and +4.1% in the plane and −4.0% along its normal", "values": {"work_of_separation_J_per_m2": 4.89, "shortest_distance_across_A": 2.45, "contact_potential_eV": -0.14}, "standard_errors": {}, "definitions": {"work_of_separation_J_per_m2": "The energy to part the interface into two relaxed slabs, with the film still strained.", "shortest_distance_across_A": "The shortest distance between an atom of the substrate and one of the film.", "contact_potential_eV": "The film's work function less the substrate's, on the bare faces that join."}, "search": ["the learned potential PET-MAD, with D3's dispersion, relaxed 72 placings of 9 pairs of endings, and has a work of separation of 5.13 J/m² for this one", "ScNi₂ ends, before relaxing and in one cell of its face, in Ni₃, Sc at 1.5 Å, Ni at 2.0 Å, Sc at 2.5 Å", "ZrMo₂ ends, before relaxing and in one cell of its face, in Mo₃, Zr at 1.6 Å, Mo at 2.2 Å, Zr at 2.7 Å"], "other_endings": ["in the same DFT with ScNi₂ ending in Sc, Ni at 0.5 Å, Sc at 1.0 Å, Ni₃ at 2.5 Å, which ranks 0.73 J/m² behind: contact potential +0.86 eV and work of separation 4.13 J/m², with a bare work function of 3.78 eV for ScNi₂ and Mo–Ni nearest across (its joined cell's furthest atom, of Sc, moved 0.81 Å)", "in the same DFT with ZrMo₂ ending in Zr, Mo at 0.5 Å, Zr at 1.1 Å, Mo₃ at 2.7 Å, which ranks 0.84 J/m² behind: contact potential −1.28 eV and work of separation 4.10 J/m², with a bare work function of 3.49 eV for ZrMo₂ and Zr–Ni nearest across (its joined cell's furthest atom, of Ni, moved 0.52 Å)"], "bonding": "shortest distance across 2.45 Å (Mo–Ni, the film's atom first); contacts within 1.17 times their covalent radii and 0.7 Å of both atoms' shortest: Mo–Ni 44.5 per nm² at 2.45–2.92 Å, Mo–Sc 3.7 per nm² at 3.07 Å, Zr–Sc 1.2 per nm² at 3.22 Å", "structure": {"cell_A": [[9.67, 0.0, 0.0], [-4.835, 8.374, 0.0], [0.0, 0.0, 36.0]], "symbols": "Sc Ni Sc Ni Ni Ni Sc Ni Sc Ni Ni Ni Sc Ni Sc Ni Ni Ni Sc Ni Sc Ni Ni Ni Sc Ni Sc Ni Ni Ni Sc Ni Sc Ni Ni Ni Sc Ni Sc Ni Ni Ni Sc Ni Sc Ni Ni Ni Sc Ni Sc Ni Ni Ni Sc Ni Sc Ni Ni Ni Sc Ni Sc Ni Ni Ni Sc Ni Sc Ni Ni Ni Zr Mo Zr Mo Mo Mo Zr Mo Zr Mo Mo Mo Zr Mo Zr Mo Mo Mo Zr Mo Zr Mo Mo Mo Zr Mo Zr Mo Mo Mo Zr Mo Zr Mo Mo Mo Zr Mo Zr Mo Mo Mo Zr Mo Zr Mo Mo Mo Zr Mo Zr Mo Mo Mo", "substrate_atoms": 72, "positions_from_the_learned_potential_A": [[4.84, 8.37, 6.57], [0.0, 2.79, 7.06], [2.42, 1.39, 7.63], [-1.21, 3.49, 9.01], [1.21, 3.49, 9.0], [0.0, 1.39, 9.01], [2.42, 1.4, 10.55], [9.67, 0.0, 10.98], [0.0, 2.79, 11.49], [3.62, 0.71, 12.94], [1.22, 0.7, 12.94], [2.41, 2.79, 12.94], [-0.24, 2.93, 14.5], [2.42, 1.4, 14.88], [0.07, 0.04, 15.48], [1.27, 2.08, 16.94], [-1.13, 1.96, 16.81], [0.15, 4.2, 16.75], [7.25, 4.18, 6.57], [-2.41, 6.98, 7.06], [0.0, 5.58, 7.63], [-3.63, 7.68, 9.01], [-1.21, 7.68, 9.0], [-2.42, 5.58, 9.01], [-0.0, 5.58, 10.55], [7.25, 4.19, 10.98], [-2.42, 6.98, 11.49], [1.21, 4.88, 12.93], [-1.2, 4.89, 12.91], [-0.0, 6.99, 12.93], [-2.41, 6.7, 14.5], [0.08, 5.65, 14.88], [-2.41, 4.19, 17.05], [-1.12, 6.42, 16.81], [5.97, 6.41, 16.75], [2.41, 0.06, 16.93], [0.0, 8.37, 6.57], [4.84, 2.79, 7.06], [7.26, 1.39, 7.63], [3.62, 3.49, 9.01], [6.05, 3.49, 9.0], [4.84, 1.39, 9.01], [7.25, 1.4, 10.55], [4.83, 0.0, 10.98], [4.84, 2.79, 11.49], [8.47, 0.69, 12.93], [6.04, 0.7, 12.93], [7.26, 2.78, 12.91], [5.08, 2.93, 14.5], [7.27, 1.3, 14.88], [4.77, 0.04, 15.47], [5.98, 1.96, 16.75], [3.58, 2.06, 16.93], [4.68, 4.19, 16.81], [2.42, 4.18, 6.57], [2.42, 6.98, 7.06], [4.84, 5.58, 7.63], [1.2, 7.68, 9.01], [3.63, 7.68, 9.0], [2.42, 5.58, 9.01], [4.83, 5.58, 10.55], [2.42, 4.19, 10.98], [2.42, 6.98, 11.49], [6.04, 4.89, 12.92], [3.62, 4.88, 12.92], [4.84, 6.98, 12.93], [2.42, 6.98, 14.44], [4.75, 5.62, 14.88], [2.42, 4.11, 15.48], [3.58, 6.32, 16.93], [1.27, 6.31, 16.93], [2.42, 8.32, 16.93], [7.24, 4.19, 29.43], [0.8, 4.19, 28.98], [8.86, 1.39, 28.58], [6.45, 5.58, 27.08], [-0.81, 4.19, 27.08], [6.45, 2.79, 27.08], [8.86, 1.4, 25.5], [7.25, 4.19, 24.99], [0.8, 4.19, 24.49], [8.06, 2.78, 22.93], [0.81, 1.4, 22.87], [-1.61, 5.59, 22.93], [0.84, 4.19, 21.35], [8.88, 1.35, 20.81], [-2.42, 4.19, 20.41], [-4.8, 8.32, 18.57], [7.21, 1.45, 18.87], [-0.03, 2.86, 18.89], [2.41, 6.98, 29.43], [5.63, 6.98, 28.98], [4.03, 4.18, 28.58], [1.61, 8.37, 27.08], [4.02, 6.98, 27.08], [1.61, 5.59, 27.08], [4.03, 4.19, 25.5], [2.42, 6.98, 24.99], [5.64, 6.98, 24.49], [3.22, 5.59, 22.87], [5.64, 4.18, 22.93], [3.21, 8.37, 22.87], [5.62, 7.01, 21.35], [3.98, 4.19, 20.81], [2.42, 6.98, 20.11], [4.91, 2.78, 18.89], [2.36, 4.19, 18.57], [4.9, 5.6, 18.88], [2.41, 1.39, 29.43], [5.63, 1.4, 28.98], [-0.81, 6.97, 28.58], [1.61, 2.78, 27.08], [4.02, 1.39, 27.08], [1.61, 0.0, 27.08], [-0.81, 6.98, 25.5], [2.42, 1.4, 24.99], [5.64, 1.39, 24.49], [-1.62, 8.37, 22.86], [0.81, 6.97, 22.87], [3.23, 2.78, 22.86], [5.62, 1.36, 21.35], [-0.78, 7.02, 20.81], [2.42, 1.4, 20.09], [-0.01, 5.52, 18.88], [-2.46, 6.92, 18.89], [4.86, 0.06, 18.57]], "relaxed_positions_A": [[4.84, 8.37, 6.57], [0.0, 2.79, 7.06], [2.42, 1.39, 7.63], [-1.21, 3.49, 9.01], [1.21, 3.49, 9.0], [0.0, 1.39, 9.01], [2.42, 1.4, 10.55], [9.67, 0.0, 10.98], [0.0, 2.79, 11.49], [3.62, 0.7, 12.97], [1.22, 0.7, 12.95], [2.42, 2.78, 12.95], [-0.29, 2.96, 14.51], [2.41, 1.4, 14.89], [0.08, 0.05, 15.47], [1.26, 2.06, 16.98], [-1.13, 1.96, 16.83], [0.15, 4.19, 16.79], [7.25, 4.18, 6.57], [-2.41, 6.98, 7.06], [0.0, 5.58, 7.63], [-3.63, 7.68, 9.01], [-1.21, 7.68, 9.0], [-2.42, 5.58, 9.01], [-0.0, 5.58, 10.55], [7.25, 4.19, 10.98], [-2.42, 6.98, 11.49], [1.22, 4.88, 12.95], [-1.19, 4.89, 12.9], [0.0, 6.99, 12.94], [-2.42, 6.64, 14.52], [0.08, 5.64, 14.9], [-2.43, 4.19, 17.22], [-1.13, 6.42, 16.83], [5.96, 6.41, 16.8], [2.42, 0.06, 16.95], [0.0, 8.37, 6.57], [4.84, 2.79, 7.06], [7.26, 1.39, 7.63], [3.62, 3.49, 9.01], [6.05, 3.49, 9.0], [4.84, 1.39, 9.01], [7.25, 1.4, 10.55], [4.83, 0.0, 10.98], [4.84, 2.79, 11.49], [8.48, 0.69, 12.95], [6.04, 0.69, 12.94], [7.25, 2.77, 12.9], [5.13, 2.95, 14.51], [7.26, 1.29, 14.9], [4.76, 0.04, 15.48], [5.97, 1.96, 16.79], [3.58, 2.06, 16.95], [4.67, 4.19, 16.83], [2.42, 4.18, 6.57], [2.42, 6.98, 7.06], [4.84, 5.58, 7.63], [1.2, 7.68, 9.01], [3.63, 7.68, 9.0], [2.42, 5.58, 9.01], [4.83, 5.58, 10.55], [2.42, 4.19, 10.98], [2.42, 6.98, 11.49], [6.03, 4.89, 12.9], [3.62, 4.87, 12.95], [4.84, 6.99, 12.95], [2.43, 6.97, 14.42], [4.75, 5.62, 14.9], [2.42, 4.09, 15.48], [3.57, 6.31, 16.93], [1.26, 6.31, 16.93], [2.42, 8.31, 16.94], [7.25, 4.2, 29.48], [0.8, 4.2, 29.03], [8.87, 1.4, 28.63], [6.45, 5.59, 27.13], [-0.81, 4.2, 27.13], [6.45, 2.8, 27.12], [8.86, 1.41, 25.55], [7.25, 4.2, 25.03], [0.81, 4.2, 24.53], [8.06, 2.79, 22.95], [0.82, 1.4, 22.91], [-1.61, 5.6, 22.96], [0.84, 4.19, 21.38], [8.88, 1.36, 20.86], [-2.42, 4.19, 20.44], [-4.83, 8.36, 18.55], [7.22, 1.44, 18.9], [-0.02, 2.86, 18.91], [2.41, 6.99, 29.48], [5.64, 6.99, 29.03], [4.03, 4.19, 28.63], [1.62, 8.38, 27.13], [4.03, 6.99, 27.13], [1.62, 5.6, 27.12], [4.03, 4.2, 25.55], [2.42, 6.99, 25.03], [5.64, 6.99, 24.53], [3.21, 5.6, 22.92], [5.63, 4.19, 22.95], [3.22, 8.37, 22.92], [5.62, 7.01, 21.38], [3.98, 4.19, 20.86], [2.41, 6.98, 20.15], [4.89, 2.77, 18.91], [2.39, 4.18, 18.54], [4.86, 5.59, 18.9], [2.41, 1.4, 29.48], [5.64, 1.41, 29.03], [-0.8, 6.98, 28.63], [1.62, 2.8, 27.13], [4.03, 1.4, 27.13], [1.62, 0.01, 27.12], [-0.81, 6.99, 25.55], [2.42, 1.41, 25.03], [5.64, 1.4, 24.53], [-1.62, 8.39, 22.92], [0.82, 6.98, 22.92], [3.21, 2.79, 22.92], [5.62, 1.36, 21.38], [-0.79, 7.02, 20.87], [2.41, 1.39, 20.15], [-0.02, 5.55, 18.89], [-2.46, 6.95, 18.91], [4.84, 0.01, 18.54]], "largest_force_eV_per_A": 0.006}, "notes_on_the_results": {"warnings": ["The joined cell has rearranged, moving an atom of Sc in ScNi₂ by 1.8 Å, and another search could end elsewhere."]}, "run_times": ["structure search with the learned potential PET-MAD and D3 (126 atoms): 450 s on 16 vCPUs (AMD EPYC).", "r²SCAN+rVV10 relaxation of a slab in our DFT code, 7 runs (54 to 126 atoms): 71 to 598 s each on 16 vCPUs (Intel Xeon).", "r²SCAN+rVV10 single point of a slab in our DFT code, 7 runs (54 to 126 atoms): 36 to 725 s each on 16 vCPUs (AMD EPYC, Intel Xeon)."]}